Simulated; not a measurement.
{"formula": "SrSO4", "space_group": "P6_422", "property": "electric field gradients and quadrupole couplings", "method": {"name": "r²SCAN", "program": "dft", "known_error": "In our tests on 74 crystals, 83 quadrupole couplings of various elements lay typically 10% from the measured ones, and within 25% four times in five, though small ones can be far off."}, "notes": ["The gradients are for atoms at rest. Vzz is the tensor's principal value of largest size. A coupling is the size of eQVzz/h, for the isotope's tabulated quadrupole moment Q (Stone, IAEA, INDC(NDS)-0833, 2021).", "The remaining notes are on the crystal's structure and ground state.", "The gap in r²SCAN is typically 20 to 30% too narrow, by our tests."], "values": {"sites": {"Sr": {"Vzz_1e21_V_per_m2": -5.3, "asymmetry": 0.78, "isotope": "87Sr", "quadrupole_coupling_size_MHz": 39.1, "highest_NQR_line_MHz": 6.18}, "S": {"Vzz_1e21_V_per_m2": -0.119, "asymmetry": 0.16, "isotope": "33S", "quadrupole_coupling_size_MHz": 0.199, "highest_NQR_line_MHz": 0.1}, "O": {"Vzz_1e21_V_per_m2": 13.3, "asymmetry": 0.06, "Vzz_axis": "towards a neighbouring S", "isotope": "17O", "quadrupole_coupling_size_MHz": 8.25, "highest_NQR_line_MHz": 2.47}}}, "measured": ["Measured on SrSO4 (Pnma): field gradient asymmetry 0.7 (for Sr, by solid-state NMR, on a powder).", "Measured on SrSO4 (Pnma): field gradient asymmetry 0.84 (for S, give or take 0.1, by solid-state NMR).", "Measured on SrSO4 (Pnma): quadrupole coupling 28.3 MHz (for Sr, for ⁸⁷Sr, by solid-state NMR, on a powder).", "Measured on SrSO4 (Pnma): quadrupole coupling 1.31 MHz (for S, for ³³S, by solid-state NMR)."], "structure": {"cell": {"a": 7.32, "c": 6.513}, "sites": [["Sr", "3c", 0.5, 0, 0], ["S", "3d", 0.5, 0, 0.5], ["O", "12k", 0.1317, 0.4503, 0.6977]], "relaxed_in": "r²SCAN", "starting_structure": "a guess, made by putting other elements into another crystal's structure, and relaxing or resizing it with learned potentials"}, "ground_state": {"method": "r²SCAN", "program": "dft", "energy_above_hull_meV_per_atom": 21, "magnetic_order": "none"}, "notes_on_the_results": {"notes": ["Among the atoms of O, Vzz lies along 12 different directions.", "By Löwdin's projections, O's p orbital along the axis of Vzz holds 1.44 electrons, and the two across it 1.78 each on average. These counts move charge from anions to cations, so they compare only between sites with like neighbours, and to about 0.03 electron. In our tests such counts followed large changes of a gradient, but not always those of about 10%.", "The remaining notes are on the crystal's structure and ground state.", "The crystal lies 21 meV per atom above another structure of this formula, one built by analogy with a form of SrSeO₄, in space group P2_1/c.", "Another structure of this formula, a measured one (COD 9004483) in space group Pnma, lies 19 meV per atom below the crystal."]}, "run_times": {"this_property": ["r²SCAN single point with electric field gradients (18 atoms, 150 k-points): 12 s on 4 vCPUs (AMD EPYC).", "r²SCAN single point (18 atoms, 150 k-points): 16 s on 4 vCPUs (AMD EPYC).", "Together these used 1.9 vCPU-minutes."]}}